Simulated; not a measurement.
{"formula": "Tl3CuF6", "space_group": "I4/mmm", "property": "Bader charges", "method": {"name": "r²SCAN+U (U = 3 eV on Cu), with Bader's analysis of the density", "program": "our DFT code", "known_error": "In our tests on over 100 crystals, our DFT code's and VASP's mean charges of an element differed by 0.01 e in the median, and by about 0.3 e at most, in perchlorates, where our DFT code's match a calculation with all the electrons."}, "notes": ["Sites are numbered by element in the order of the structure's list, and are given only where an element's atoms differ by 0.05 e or more.", "A Bader charge is not an oxidation state: in a salt it's usually smaller, and in an alloy it also counts how the atoms share the space.", "Our own script averages the atoms' charges, and gives any maximum of the density on a bond between two like atoms of a non-metal or metalloid to those atoms.", "The values leave out spin–orbit coupling.", "The remaining notes are on the crystal's structure and ground state.", "In our tests on five chlorides and bromides, the gap in r²SCAN with a U was up to 1.5 eV too narrow. We have tested no fluoride, whose gap may be several eV too narrow.", "r²SCAN+U can choose the wrong magnetic order, or give one to a crystal that really has none.", "Where Cu is beyond divalent, the gap and the moments can be false: r²SCAN with a U gave both to LaCuO₃, whose films are paramagnetic metals (Wang et al., arXiv:2504.07369, 2025).", "With a U, an order of the d orbitals can distort a crystal far more than it really does."], "structure": {"cell": {"a": 6.074, "c": 9.023}, "sites": [["Tl", "2a", 0, 0, 0], ["Tl", "4d", 0, 0.5, 0.25], ["Cu", "2b", 0, 0, 0.5], ["F", "4e", 0, 0, 0.2565], ["F", "8h", 0.2755, 0.2755, 0]], "relaxed_in": "r²SCAN+U (U = 3 eV on Cu)", "starting_structure": "a calculated one from the Open Quantum Materials Database"}, "values": {"mean_charges_e": {"Tl": 1.05, "Cu": 1.41, "F": -0.76}, "charges_of_unlike_sites_e": {"Tl1": 1.39, "Tl2": 0.88}, "mean_basin_volumes_Å3": {"Tl": 24.8, "Cu": 8.6, "F": 13.9}}, "ground_state": {"method": "r²SCAN+U", "program": "our DFT code", "energy_above_hull_meV_per_atom": 79, "magnetic_order": "antiferromagnetic"}, "notes_on_the_results": {"notes": ["The remaining notes are on the crystal's structure and ground state.", "The crystal's relaxation began in space group Fm-3m with 10 atoms in the primitive cell, and didn't keep that symmetry."]}, "run_times": {"this_property": ["Our DFT code, r²SCAN+U single point with Bader charges (20 atoms, 108 k-points, spin-polarised): 34 s on 16 vCPUs (Intel Xeon)."]}}